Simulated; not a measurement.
{"material": "VNi₂ on ZnO(000-1)", "family": "contacts to zinc oxide and gallium oxide", "design": {"semiconductor": "ZnO", "face": "(000-1)", "contact": "VNi2"}, "name": "VNi₂ on ZnO(000-1)", "semiconductor": "ZnO", "semiconductor_face": "(000-1)", "contact": "VNi2", "contact_structure": "relaxed from COD 1523674", "contact_space_group": "Immm", "spin": "none, so any magnetic order is left out", "terminating_element": null, "segregated_element": null, "method": "Periodic cells of alternating semiconductor and contact, each with two interfaces and its own orientation of the contact, which takes the strain. The learned potential PET-MAD chose each cell's endings and arrangement. Our DFT code then relaxed all but the semiconductor's middle in r²SCAN (PAW, 480 eV). A barrier joins r²SCAN's Fermi level to the bulk's HSE06 band edges through the electrostatic potential in that middle, with spin–orbit coupling in the valence edge. It is the named face's, and the interface energy is the mean of that face's and the opposite one's. The interface energy is against the bulk semiconductor and the strained contact, whose strain energy is the learned potential's, at the chemical potentials given, which are in the middle of any range that is left free, and against the pure element for any added atoms. That with no reservoir has each cell at the potentials that favour it least, of those that the two crystals allow. A relaxation has settled once its forces are under 0.12 eV/Å and the next step promises under 0.03 eV, or once they are under 0.35 eV/Å and two steps have gained under 0.03 eV.", "check_against_measurements": {"summary": "This method failed its comparison with measurements on such contacts. Against published electron barriers of 28 contacts on ZnO and β-Ga₂O₃, it was 0.57 eV off (root mean square), and 0.28 eV too low on average. The difference between two contacts was 0.75 eV off, which is worse than the 0.25 eV of predicting none, as it makes barriers vary with the metal far more than measured ones do. Compounds and interface energies are unchecked. That comparison came before the search was made to favour stoichiometric faces, and a rerun of most of its cases was still worse than predicting none. The calculated gaps of ZnO and β-Ga₂O₃ are only 2.50 and 4.19 eV, against a measured 3.35 (as quoted in Allen's thesis, University of Canterbury, 2008) and 4.88 (as quoted by Mock et al., Physical Review B 96, 245205, 2017), so hole barriers are probably too low. So these values are this method's, and aren't known to be a real contact's.", "properties": {}}, "notes": ["on this polar face the barrier is rough, as the potential's slope in the semiconductor's middle is followed in a straight line to the face", "every interface is clean and at 0 K; the search lets the outer 3 to 4 Å of each crystal mix, which for a reactive metal can take up most or all of the contact, as that may be only 11 Å thick", "the search is short and can miss the lowest arrangement, and the barriers have no image lowering or band bending", "the k-mesh is shifted to leave out the zone's centre, so states at a band's very edge aren't sampled; a negative barrier means that the Fermi level lies in the band, and its size is rough", "VASP supplied the band edges' small steps from the k-mesh to the true extrema, and the spin–orbit shift", "in choosing the cells, any more or less O than a stoichiometric face has was priced at whichever end of the semiconductor's range of chemical potentials favours it least", "the search could add or remove outer atoms, so the element that meets the contact needn't be the one that usually ends this face"], "caution": "Some of these results are doubtful; see the notes after them.", "electron_barrier_eV": 0.19, "hole_barrier_eV": 2.31, "hse06_band_gap_eV": 2.5, "interface_energy_J_per_m2": 0.19, "interface_energy_with_no_reservoir_J_per_m2": 1.63, "values_are": "means over the cells", "cells_without_a_result": 0, "barrier_standard_error_eV": 0.21, "barrier_standard_error_is": "from these cells' scatter", "chemical_potentials_against_the_elements_eV": {"Zn": -1.64, "O": -1.64, "V": -0.34, "Ni": -0.17}, "cells": [{"contact_face": "(001)", "contact_strains_percent": [4.2, -1.4], "area_angstrom2": 72.7, "formula": "Ni48O72V33Zn64", "electron_barrier_eV": -0.23, "hole_barrier_eV": 2.73, "interface_energy_J_per_m2": -0.21, "rough_electron_barrier_at_the_opposite_face_eV": -0.1, "k_mesh": [4, 4, 1], "largest_force_eV_per_angstrom": 0.104, "relaxation_settled": true, "thickest_mixed_layer_angstrom": 0.0, "contact_atoms": 81, "contact_atoms_over_3.6_angstrom_from_the_semiconductors": 47, "structure_from_the_learned_potential": {"lattice_angstrom": [[6.478, 5.61, 0.0], [-6.478, 5.61, 0.0], [-2.882, -2.26, 35.099]], "species": ["Ni", "Ni", "Ni", "Ni", "Ni", "Ni", "Ni", "Ni", "Ni", "Ni", "Ni", "Ni", "Ni", "Ni", "Ni", "Ni", "V", "V", "V", "V", "V", "V", "V", "O", "V", "O", "V", "O", "O", "O", "O", "O", "O", "Zn", "Zn", "O", "O", "Zn", "Zn", "Zn", "Zn", "O", "O", "O", "O", "O", "O", "Zn", "Zn", "Zn", "Zn", "Zn", "Zn", "Zn", "Zn", "Zn", "Zn", "O", "O", "O", "O", "O", "O", "O", "O", "Zn", "Zn", "Zn", "Zn", "Zn", "Zn", "Zn", "Zn", "O", "O", "O", "O", "O", "O", "O", "O", "Zn", "Zn", "Zn", "Zn", "Zn", "Zn", "Zn", "Zn", "O", "O", "O", "O", "O", "O", "O", "O", "Zn", "Zn", "Zn", "Zn", "Zn", "Zn", "Zn", "Zn", "O", "O", "O", "O", "O", "O", "O", "O", "Zn", "Zn", "Zn", "Zn", "Zn", "Zn", "Zn", "Zn", "O", "O", "O", "O", "O", "O", "O", "O", "Zn", "Zn", "Zn", "Zn", "Zn", "Zn", "Zn", "Zn", "O", "O", "O", "O", "O", "O", "O", "O", "Zn", "Zn", "Zn", "Zn", "Zn", "Zn", "Zn", "O", "O", "O", "O", "O", "O", "O", "O", "Zn", "V", "V", "V", "V", "V", "V", "V", "V", "Ni", "Ni", "Ni", "Ni", "Ni", "Ni", "Ni", "Ni", "Ni", "Ni", "Ni", "Ni", "Ni", "Ni", "Ni", "Ni", "V", "V", "V", "V", "V", "V", "V", "V", "Ni", "Ni", "Ni", "Ni", "Ni", "Ni", "Ni", "Ni", "Ni", "Ni", "Ni", "Ni", "Ni", "Ni", "Ni", "Ni", "V", "V", "V", "V", "V", "V", "V", "V"], "cartesian_positions_angstrom": [[4.736, 7.117, -13.812], [1.506, 9.872, -13.818], [3.142, 2.865, -13.762], [-0.889, 9.176, -13.793], [-2.518, 4.953, -13.797], [0.708, 2.16, -13.769], [-0.088, 5.661, -13.754], [2.307, 6.346, -13.715], [4.02, 5.016, -12.696], [6.354, 5.754, -12.559], [3.133, 8.495, -12.558], [-4.117, 6.326, -12.613], [-1.703, 7.064, -12.536], [0.685, 7.772, -12.539], [1.48, 4.191, -12.469], [-0.913, 3.59, -12.54], [4.685, 7.145, -11.334], [1.406, 9.971, -11.414], [3.17, 2.766, -11.319], [-1.023, 9.217, -11.358], [0.778, 2.102, -11.318], [0.007, 5.739, -11.313], [-2.542, 4.898, -11.342], [-0.495, 1.984, -10.01], [1.978, 7.949, -10.386], [-1.319, 5.442, -10.007], [2.853, 5.394, -10.763], [2.181, 1.865, -10.026], [-3.711, 4.138, -10.007], [0.32, 9.054, -10.014], [3.923, 4.057, -9.979], [1.251, 6.196, -9.968], [3.562, 6.97, -9.804], [-1.589, 6.454, -8.241], [-4.859, 6.653, -8.259], [1.636, 8.374, -7.517], [3.311, 5.567, -7.442], [0.002, 9.366, -8.073], [4.846, 6.636, -8.196], [-3.271, 3.839, -8.046], [3.304, 3.7, -8.062], [0.011, 0.057, -7.637], [-3.278, 5.715, -7.538], [-1.685, 2.871, -7.495], [-1.565, 8.308, -7.561], [-0.025, 5.557, -7.442], [1.609, 2.892, -7.522], [-0.056, 3.718, -8.062], [1.634, 6.443, -7.864], [-3.255, 5.649, -5.541], [-1.605, 8.386, -5.543], [-1.639, 2.815, -5.496], [-0.02, 5.595, -5.456], [1.62, 8.422, -5.492], [0.006, 0.022, -5.589], [1.619, 2.813, -5.518], [3.274, 5.591, -5.461], [-4.876, 6.556, -4.93], [3.258, 3.713, -4.923], [-3.25, 3.774, -4.928], [-1.629, 6.542, -4.908], [-0.007, 9.372, -4.955], [4.884, 6.556, -4.923], [-0.005, 3.724, -4.91], [1.626, 6.541, -4.928], [-4.858, 6.545, -2.929], [3.239, 3.74, -2.929], [-3.239, 3.74, -2.929], [-1.619, 6.545, -2.929], [0.0, 9.35, -2.929], [4.858, 6.545, -2.929], [0.0, 3.74, -2.929], [1.619, 6.545, -2.929], [-3.239, 5.61, -2.296], [-1.619, 8.415, -2.296], [-1.619, 2.805, -2.296], [0.0, 5.61, -2.296], [1.619, 8.415, -2.296], [0.0, 0.0, -2.296], [1.619, 2.805, -2.296], [3.239, 5.61, -2.296], [-3.239, 5.61, -0.316], [-1.619, 8.415, -0.316], [-1.619, 2.805, -0.316], [0.0, 5.61, -0.316], [1.619, 8.415, -0.316], [0.0, 0.0, -0.316], [1.619, 2.805, -0.316], [3.239, 5.61, -0.316], [-4.858, 6.545, 0.316], [3.239, 3.74, 0.316], [-3.239, 3.74, 0.316], [-1.619, 6.545, 0.316], [0.0, 9.35, 0.316], [4.858, 6.545, 0.316], [0.0, 3.74, 0.316], [1.619, 6.545, 0.316], [-4.858, 6.545, 2.296], [3.239, 3.74, 2.296], [-3.239, 3.74, 2.296], [-1.619, 6.545, 2.296], [0.0, 9.35, 2.296], [4.858, 6.545, 2.296], [0.0, 3.74, 2.296], [1.619, 6.545, 2.296], [-3.239, 5.61, 2.929], [-1.619, 8.415, 2.929], [-1.619, 2.805, 2.929], [0.0, 5.61, 2.929], [1.619, 8.415, 2.929], [0.0, 0.0, 2.929], [1.619, 2.805, 2.929], [3.239, 5.61, 2.929], [-3.228, 5.593, 4.878], [-1.61, 8.418, 4.889], [-1.626, 2.776, 4.886], [0.019, 5.623, 4.894], [1.59, 8.414, 4.895], [-0.033, -0.034, 4.904], [1.627, 2.822, 4.896], [3.265, 5.622, 4.893], [-4.861, 6.535, 5.433], [3.26, 3.754, 5.561], [-3.248, 3.72, 5.536], [-1.618, 6.546, 5.528], [-0.01, 9.323, 5.623], [4.857, 6.55, 5.615], [-0.021, 3.747, 5.512], [1.647, 6.546, 5.575], [-4.952, 6.473, 7.36], [-0.069, 3.747, 7.453], [-3.275, 3.72, 7.467], [1.738, 6.543, 7.513], [-1.651, 6.548, 7.466], [3.29, 3.756, 7.506], [4.938, 6.534, 7.604], [-0.045, 9.365, 7.618], [1.585, 2.798, 7.912], [-3.274, 5.591, 8.068], [0.032, 11.203, 8.159], [0.02, 5.646, 8.049], [1.628, 8.393, 8.275], [-1.66, 2.848, 8.254], [3.308, 5.59, 8.321], [-1.643, 8.345, 8.335], [1.756, 2.497, 9.767], [-3.762, 5.868, 9.917], [0.292, 5.739, 9.9], [1.565, 8.617, 10.163], [-1.948, 2.993, 10.14], [3.464, 5.371, 10.25], [-2.065, 7.882, 10.191], [1.639, 4.397, 10.428], [-0.242, 2.633, 11.16], [-3.265, 4.29, 10.939], [-1.236, 6.259, 11.041], [1.335, 6.952, 11.171], [0.558, 9.785, 11.288], [3.963, 7.005, 11.253], [-2.14, 9.493, 11.328], [-4.909, 7.001, 11.941], [0.902, 3.887, 12.03], [-2.259, 5.42, 12.561], [-4.577, 4.585, 12.611], [0.09, 6.363, 12.597], [-1.254, 1.956, 12.691], [-0.646, 9.674, 12.684], [2.628, 6.95, 12.677], [3.242, 3.367, 12.798], [0.222, 0.482, 13.803], [-0.634, 4.163, 13.826], [-2.958, 3.319, 13.859], [1.892, 4.987, 13.877], [4.295, 5.524, 13.898], [-1.419, 7.639, 13.881], [1.026, 8.302, 13.918], [-3.727, 6.808, 13.912], [1.07, 2.74, 14.882], [-4.593, 4.761, 15.084], [-1.322, 1.991, 15.097], [-0.564, 9.712, 15.124], [0.222, 6.235, 15.103], [-2.174, 5.481, 15.1], [3.474, 3.438, 15.123], [2.687, 6.95, 15.143], [0.286, 0.596, 16.321], [-0.54, 4.095, 16.327], [-2.956, 3.402, 16.372], [-3.804, 6.904, 16.337], [1.848, 4.825, 16.354], [-1.403, 7.61, 16.365], [4.299, 5.525, 16.371], [1.052, 8.312, 16.388], [-0.561, 9.726, 17.602], [-1.352, 1.999, 17.603], [2.684, 6.918, 17.616], [-4.6, 4.8, 17.598], [1.068, 2.701, 17.537], [-2.174, 5.499, 17.598], [3.484, 3.419, 17.601], [0.242, 6.215, 17.596], [0.262, 0.6, 18.814], [-0.554, 4.103, 18.82], [-2.98, 3.395, 18.83], [-3.792, 6.911, 18.805], [1.867, 4.818, 18.802], [-1.373, 7.621, 18.81], [4.304, 5.521, 18.828], [1.061, 8.316, 18.824], [1.058, 2.707, 20.004], [0.234, 6.209, 20.046], [-2.177, 5.49, 20.055], [3.476, 3.419, 20.052], [2.69, 6.913, 20.069], [-0.551, 9.727, 20.051], [-1.352, 2.003, 20.095], [-4.594, 4.805, 20.07]]}, "structure_relaxed_in_r2scan": {"lattice_angstrom": [[6.478, 5.61, 0.0], [-6.478, 5.61, 0.0], [-2.888, -2.3, 35.122]], "species": ["Ni", "Ni", "Ni", "Ni", "Ni", "Ni", "Ni", "Ni", "Ni", "Ni", "Ni", "Ni", "Ni", "Ni", "Ni", "Ni", "V", "V", "V", "V", "V", "V", "V", "O", "V", "O", "V", "O", "O", "O", "O", "O", "O", "Zn", "Zn", "O", "O", "Zn", "Zn", "Zn", "Zn", "O", "O", "O", "O", "O", "O", "Zn", "Zn", "Zn", "Zn", "Zn", "Zn", "Zn", "Zn", "Zn", "Zn", "O", "O", "O", "O", "O", "O", "O", "O", "Zn", "Zn", "Zn", "Zn", "Zn", "Zn", "Zn", "Zn", "O", "O", "O", "O", "O", "O", "O", "O", "Zn", "Zn", "Zn", "Zn", "Zn", "Zn", "Zn", "Zn", "O", "O", "O", "O", "O", "O", "O", "O", "Zn", "Zn", "Zn", "Zn", "Zn", "Zn", "Zn", "Zn", "O", "O", "O", "O", "O", "O", "O", "O", "Zn", "Zn", "Zn", "Zn", "Zn", "Zn", "Zn", "Zn", "O", "O", "O", "O", "O", "O", "O", "O", "Zn", "Zn", "Zn", "Zn", "Zn", "Zn", "Zn", "Zn", "O", "O", "O", "O", "O", "O", "O", "O", "Zn", "Zn", "Zn", "Zn", "Zn", "Zn", "Zn", "O", "O", "O", "O", "O", "O", "O", "O", "Zn", "V", "V", "V", "V", "V", "V", "V", "V", "Ni", "Ni", "Ni", "Ni", "Ni", "Ni", "Ni", "Ni", "Ni", "Ni", "Ni", "Ni", "Ni", "Ni", "Ni", "Ni", "V", "V", "V", "V", "V", "V", "V", "V", "Ni", "Ni", "Ni", "Ni", "Ni", "Ni", "Ni", "Ni", "Ni", "Ni", "Ni", "Ni", "Ni", "Ni", "Ni", "Ni", "V", "V", "V", "V", "V", "V", "V", "V"], "cartesian_positions_angstrom": [[4.744, 7.159, -13.803], [1.496, 9.912, -13.794], [3.154, 2.927, -13.73], [-0.882, 9.213, -13.796], [-2.518, 4.999, -13.788], [0.716, 2.207, -13.775], [-0.078, 5.716, -13.75], [2.311, 6.382, -13.673], [4.067, 5.078, -12.674], [6.379, 5.801, -12.54], [3.166, 8.573, -12.545], [-4.124, 6.359, -12.622], [-1.724, 7.052, -12.51], [0.654, 7.812, -12.545], [1.465, 4.238, -12.454], [-0.91, 3.648, -12.579], [4.741, 7.232, -11.313], [1.417, 10.02, -11.379], [3.126, 2.744, -11.298], [-1.016, 9.224, -11.38], [0.73, 2.162, -11.327], [0.043, 5.796, -11.309], [-2.53, 4.917, -11.32], [-0.478, 2.229, -9.908], [1.988, 8.03, -10.396], [-1.272, 5.437, -10.009], [2.877, 5.408, -10.788], [2.158, 1.756, -10.046], [-3.705, 4.183, -9.951], [0.308, 9.118, -9.992], [3.881, 4.027, -10.003], [1.293, 6.258, -9.978], [3.6, 6.952, -9.801], [-1.576, 6.399, -8.236], [-4.845, 6.637, -8.267], [1.62, 8.325, -7.528], [3.303, 5.533, -7.44], [-0.011, 9.352, -8.066], [4.825, 6.632, -8.189], [-3.28, 3.819, -8.018], [3.297, 3.666, -8.076], [0.003, 0.052, -7.628], [-3.274, 5.697, -7.502], [-1.705, 2.852, -7.452], [-1.57, 8.268, -7.561], [-0.017, 5.452, -7.485], [1.592, 2.879, -7.537], [-0.098, 3.614, -8.287], [1.62, 6.385, -7.915], [-3.256, 5.64, -5.529], [-1.607, 8.367, -5.556], [-1.635, 2.808, -5.496], [-0.019, 5.554, -5.518], [1.615, 8.395, -5.516], [0.004, 0.019, -5.602], [1.604, 2.809, -5.563], [3.267, 5.575, -5.476], [-4.881, 6.553, -4.915], [3.254, 3.69, -4.912], [-3.265, 3.756, -4.909], [-1.613, 6.52, -4.898], [-0.008, 9.361, -4.947], [4.875, 6.538, -4.904], [-0.004, 3.707, -4.882], [1.614, 6.517, -4.917], [-4.858, 6.545, -2.929], [3.239, 3.74, -2.929], [-3.239, 3.74, -2.929], [-1.619, 6.545, -2.929], [0.0, 9.35, -2.929], [4.858, 6.545, -2.929], [0.0, 3.74, -2.929], [1.619, 6.545, -2.929], [-3.239, 5.61, -2.296], [-1.619, 8.415, -2.296], [-1.619, 2.805, -2.296], [0.0, 5.61, -2.296], [1.619, 8.415, -2.296], [0.0, 0.0, -2.296], [1.619, 2.805, -2.296], [3.239, 5.61, -2.296], [-3.239, 5.61, -0.316], [-1.619, 8.415, -0.316], [-1.619, 2.805, -0.316], [0.0, 5.61, -0.316], [1.619, 8.415, -0.316], [0.0, 0.0, -0.316], [1.619, 2.805, -0.316], [3.239, 5.61, -0.316], [-4.858, 6.545, 0.316], [3.239, 3.74, 0.316], [-3.239, 3.74, 0.316], [-1.619, 6.545, 0.316], [0.0, 9.35, 0.316], [4.858, 6.545, 0.316], [0.0, 3.74, 0.316], [1.619, 6.545, 0.316], [-4.858, 6.545, 2.296], [3.239, 3.74, 2.296], [-3.239, 3.74, 2.296], [-1.619, 6.545, 2.296], [0.0, 9.35, 2.296], [4.858, 6.545, 2.296], [0.0, 3.74, 2.296], [1.619, 6.545, 2.296], [-3.239, 5.61, 2.929], [-1.619, 8.415, 2.929], [-1.619, 2.805, 2.929], [0.0, 5.61, 2.929], [1.619, 8.415, 2.929], [0.0, 0.0, 2.929], [1.619, 2.805, 2.929], [3.239, 5.61, 2.929], [-3.226, 5.594, 4.887], [-1.61, 8.422, 4.897], [-1.622, 2.782, 4.895], [0.022, 5.625, 4.902], [1.597, 8.413, 4.904], [-0.028, -0.024, 4.918], [1.625, 2.826, 4.908], [3.267, 5.626, 4.902], [-4.856, 6.539, 5.426], [3.26, 3.758, 5.549], [-3.245, 3.721, 5.525], [-1.613, 6.548, 5.517], [-0.005, 9.326, 5.596], [4.857, 6.554, 5.603], [-0.021, 3.752, 5.51], [1.647, 6.546, 5.574], [-4.913, 6.496, 7.374], [-0.056, 3.757, 7.469], [-3.262, 3.732, 7.474], [1.728, 6.545, 7.532], [-1.638, 6.552, 7.467], [3.282, 3.764, 7.509], [4.937, 6.54, 7.616], [-0.028, 9.38, 7.604], [1.592, 2.809, 7.91], [-3.254, 5.596, 8.059], [0.046, 11.216, 8.113], [0.022, 5.65, 8.075], [1.634, 8.405, 8.248], [-1.652, 2.849, 8.239], [3.308, 5.596, 8.301], [-1.625, 8.367, 8.282], [1.751, 2.506, 9.798], [-3.73, 5.901, 9.943], [0.272, 5.698, 9.949], [1.566, 8.658, 10.141], [-1.929, 2.968, 10.141], [3.419, 5.354, 10.255], [-1.975, 7.9, 10.151], [1.631, 4.377, 10.426], [-0.22, 2.606, 11.137], [-3.26, 4.277, 10.9], [-1.263, 6.275, 11.069], [1.33, 6.985, 11.123], [0.546, 9.819, 11.255], [3.964, 6.986, 11.209], [-2.165, 9.454, 11.32], [-4.976, 7.005, 11.994], [0.871, 3.883, 12.094], [-2.282, 5.366, 12.575], [-4.616, 4.558, 12.628], [0.139, 6.401, 12.594], [-1.262, 1.924, 12.686], [-0.66, 9.691, 12.679], [2.626, 6.953, 12.667], [3.202, 3.383, 12.801], [0.2, 0.475, 13.836], [-0.654, 4.157, 13.832], [-2.975, 3.3, 13.869], [1.908, 5.012, 13.898], [4.284, 5.523, 13.913], [-1.431, 7.615, 13.9], [1.008, 8.3, 13.935], [-3.728, 6.804, 13.905], [1.071, 2.751, 14.902], [-4.6, 4.762, 15.091], [-1.324, 1.997, 15.106], [-0.576, 9.712, 15.129], [0.207, 6.218, 15.104], [-2.184, 5.484, 15.105], [3.465, 3.44, 15.123], [2.681, 6.962, 15.157], [0.283, 0.6, 16.342], [-0.547, 4.099, 16.341], [-2.964, 3.393, 16.388], [-3.798, 6.916, 16.349], [1.855, 4.83, 16.364], [-1.4, 7.614, 16.375], [4.299, 5.536, 16.395], [1.044, 8.312, 16.406], [-0.563, 9.731, 17.631], [-1.351, 2.009, 17.637], [2.678, 6.92, 17.643], [-4.597, 4.81, 17.623], [1.069, 2.71, 17.553], [-2.177, 5.496, 17.618], [3.487, 3.424, 17.625], [0.238, 6.209, 17.618], [0.264, 0.608, 18.837], [-0.55, 4.104, 18.847], [-2.979, 3.402, 18.846], [-3.792, 6.921, 18.814], [1.865, 4.817, 18.814], [-1.373, 7.615, 18.825], [4.304, 5.529, 18.839], [1.057, 8.324, 18.834], [1.063, 2.713, 20.037], [0.243, 6.21, 20.075], [-2.169, 5.492, 20.084], [3.483, 3.427, 20.078], [2.688, 6.926, 20.074], [-0.553, 9.725, 20.07], [-1.355, 2.006, 20.134], [-4.596, 4.816, 20.095]]}}, {"contact_face": "(110)", "contact_strains_percent": [-1.0, -1.5], "area_angstrom2": 63.6, "formula": "Ni55O63V31Zn61", "electron_barrier_eV": 0.36, "hole_barrier_eV": 2.13, "interface_energy_J_per_m2": 1.14, "rough_electron_barrier_at_the_opposite_face_eV": -0.4, "k_mesh": [4, 4, 1], "largest_force_eV_per_angstrom": 0.196, "relaxation_settled": true, "thickest_mixed_layer_angstrom": 2.4, "contact_atoms": 86, "contact_atoms_over_3.6_angstrom_from_the_semiconductors": 54, "structure_from_the_learned_potential": {"lattice_angstrom": [[6.478, 5.61, 0.0], [-8.097, 2.805, 0.0], [1.266, -1.543, 38.246]], "species": ["V", "V", "Ni", "Ni", "Ni", "Ni", "V", "Ni", "Ni", "Ni", "Ni", "V", "V", "V", "Ni", "Ni", "Ni", "Ni", "Ni", "Ni", "Ni", "Ni", "V", "V", "O", "Zn", "Zn", "Zn", "Zn", "V", "Zn", "O", "V", "Zn", "O", "O", "O", "O", "O", "Zn", "Zn", "Zn", "Zn", "Zn", "O", "Zn", "O", "O", "Zn", "O", "O", "O", "O", "Zn", "Zn", "Zn", "Zn", "Zn", "Zn", "Zn", "O", "O", "O", "O", "O", "O", "O", "Zn", "Zn", "Zn", "Zn", "Zn", "Zn", "Zn", "O", "O", "O", "O", "O", "O", "O", "Zn", "Zn", "Zn", "Zn", "Zn", "Zn", "Zn", "O", "O", "O", "O", "O", "O", "O", "Zn", "Zn", "Zn", "Zn", "Zn", "Zn", "Zn", "O", "O", "O", "O", "O", "O", "O", "Zn", "Zn", "Zn", "Zn", "Zn", "Zn", "Zn", "O", "O", "O", "O", "O", "O", "O", "Zn", "Zn", "Zn", "Zn", "Zn", "Zn", "Zn", "O", "O", "O", "O", "O", "O", "O", "Zn", "Zn", "Zn", "Zn", "V", "Zn", "O", "O", "O", "O", "O", "O", "O", "V", "Ni", "V", "V", "V", "Ni", "Ni", "Ni", "Zn", "Ni", "Ni", "Ni", "V", "Ni", "Ni", "V", "Ni", "Ni", "Ni", "Ni", "Ni", "V", "V", "Ni", "V", "V", "V", "V", "Ni", "Ni", "Ni", "Ni", "Ni", "Ni", "Ni", "Ni", "V", "V", "V", "V", "Ni", "Ni", "Ni", "Ni", "Ni", "Ni", "Ni", "Ni", "V", "V", "V", "V", "Ni", "Ni", "Ni", "Ni", "Ni", "Ni", "Ni", "Ni"], "cartesian_positions_angstrom": [[3.577, 5.945, -15.382], [0.318, 3.153, -15.367], [2.775, 3.595, -15.374], [1.124, 5.498, -15.361], [-2.124, 2.684, -15.333], [-0.483, 0.813, -15.332], [-3.736, 4.537, -15.317], [-6.166, 4.058, -15.325], [-4.54, 2.191, -15.298], [-1.302, 5.031, -15.258], [-2.904, 6.894, -15.262], [-0.529, 7.331, -15.282], [2.388, 4.933, -13.415], [-0.815, 2.21, -13.35], [1.669, 2.643, -13.369], [0.016, 4.518, -13.291], [-2.416, 4.037, -13.269], [4.895, 5.471, -13.275], [-4.017, 5.942, -13.246], [-7.291, 3.11, -13.266], [0.783, 6.838, -13.276], [-3.239, 1.696, -13.228], [-4.873, 3.559, -13.18], [-1.638, 6.36, -12.792], [-4.554, 3.583, -11.28], [3.678, 4.941, -11.234], [1.022, 5.444, -11.214], [-0.545, 0.795, -11.199], [-1.226, 3.779, -11.111], [-3.532, 5.121, -11.035], [-6.265, 2.402, -11.094], [-1.915, 6.003, -10.97], [-3.294, 2.152, -10.995], [1.51, 2.683, -10.97], [1.623, 6.952, -10.078], [-2.186, 0.936, -10.046], [3.403, 3.322, -10.039], [0.369, 4.016, -10.018], [-7.096, 3.799, -9.995], [0.041, 3.77, -8.115], [1.642, 6.603, -8.135], [-6.52, 3.74, -8.122], [-1.669, 0.939, -8.11], [3.233, 3.7, -8.059], [-1.598, 2.823, -7.559], [-1.618, 6.538, -7.796], [3.199, 5.575, -7.514], [-4.822, 2.894, -7.576], [-3.176, 3.732, -8.38], [-3.222, 5.553, -7.525], [0.039, 5.658, -7.496], [6.412, 5.61, -7.486], [1.619, 2.792, -7.479], [-4.844, 2.827, -5.577], [-3.256, 5.578, -5.501], [-1.623, 2.818, -5.558], [0.031, 5.611, -5.479], [-0.012, 0.025, -5.472], [1.616, 2.798, -5.5], [3.232, 5.611, -5.516], [-6.467, 3.729, -4.92], [3.244, 3.74, -4.92], [-3.233, 3.728, -4.915], [-1.626, 6.541, -4.942], [-1.634, 0.955, -4.922], [-0.006, 3.741, -4.92], [1.63, 6.577, -4.924], [-6.478, 3.74, -2.929], [3.239, 3.74, -2.929], [-3.239, 3.74, -2.929], [-1.619, 6.545, -2.929], [-1.619, 0.935, -2.929], [0.0, 3.74, -2.929], [1.619, 6.545, -2.929], [-4.858, 2.805, -2.296], [-3.239, 5.61, -2.296], [-1.619, 2.805, -2.296], [0.0, 5.61, -2.296], [0.0, 0.0, -2.296], [1.619, 2.805, -2.296], [3.239, 5.61, -2.296], [-4.858, 2.805, -0.316], [-3.239, 5.61, -0.316], [-1.619, 2.805, -0.316], [0.0, 5.61, -0.316], [0.0, 0.0, -0.316], [1.619, 2.805, -0.316], [3.239, 5.61, -0.316], [-6.478, 3.74, 0.316], [3.239, 3.74, 0.316], [-3.239, 3.74, 0.316], [-1.619, 6.545, 0.316], [-1.619, 0.935, 0.316], [0.0, 3.74, 0.316], [1.619, 6.545, 0.316], [-6.478, 3.74, 2.296], [3.239, 3.74, 2.296], [-3.239, 3.74, 2.296], [-1.619, 6.545, 2.296], [-1.619, 0.935, 2.296], [0.0, 3.74, 2.296], [1.619, 6.545, 2.296], [-4.858, 2.805, 2.929], [-3.239, 5.61, 2.929], [-1.619, 2.805, 2.929], [0.0, 5.61, 2.929], [0.0, 0.0, 2.929], [1.619, 2.805, 2.929], [3.239, 5.61, 2.929], [-4.871, 2.819, 4.888], [-3.244, 5.601, 4.896], [-1.604, 2.797, 4.895], [-0.008, 5.593, 4.926], [0.007, 0.008, 4.89], [1.598, 2.804, 4.895], [3.251, 5.595, 4.896], [-6.484, 3.745, 5.596], [3.227, 3.721, 5.542], [-3.234, 3.723, 5.536], [-1.644, 6.566, 5.511], [-1.61, 0.929, 5.569], [-0.003, 3.714, 5.572], [1.638, 6.559, 5.466], [1.578, 6.557, 7.425], [-3.193, 3.67, 7.478], [3.205, 3.681, 7.494], [-1.632, 0.956, 7.515], [-6.475, 3.795, 7.548], [-1.603, 6.52, 7.479], [0.02, 3.8, 7.582], [0.007, 5.661, 7.93], [3.209, 5.59, 8.059], [-3.236, 5.561, 8.075], [-4.861, 2.812, 8.162], [-1.586, 2.785, 8.242], [1.615, 2.81, 8.305], [0.005, 0.02, 8.285], [3.045, 5.538, 9.95], [-3.133, 5.348, 9.979], [-4.984, 2.767, 10.069], [-1.464, 2.826, 10.206], [6.296, 5.446, 10.178], [1.568, 2.929, 10.288], [-1.679, 0.748, 10.448], [0.007, 4.261, 10.397], [-1.654, 6.561, 10.47], [-6.741, 3.643, 10.52], [3.449, 3.69, 10.571], [-3.254, 3.546, 10.767], [2.084, 6.764, 11.103], [-0.186, 4.731, 12.063], [-1.812, 6.766, 12.428], [0.708, 0.937, 12.388], [3.755, 3.614, 12.411], [-3.365, 2.234, 12.453], [4.704, 5.93, 12.504], [-2.627, 4.468, 12.605], [2.109, 5.516, 12.652], [0.499, 7.312, 12.723], [-0.959, 2.609, 12.75], [1.435, 3.146, 12.813], [-5.042, 4.115, 12.833], [6.006, 5.419, 14.558], [3.552, 4.945, 14.555], [-2.927, 5.885, 14.557], [-1.265, 4.054, 14.648], [-2.111, 1.645, 14.657], [-0.534, 6.337, 14.661], [1.112, 4.527, 14.702], [-3.696, 3.516, 14.707], [-6.171, 3.082, 14.737], [1.989, 6.848, 14.751], [2.774, 2.634, 14.782], [0.327, 2.132, 14.756], [0.809, 5.877, 16.748], [4.901, 4.47, 16.653], [-2.387, 3.037, 16.743], [1.639, 1.652, 16.788], [-0.791, 7.718, 16.716], [3.27, 6.314, 16.727], [-3.998, 4.929, 16.738], [0.031, 3.528, 16.75], [-0.796, 1.178, 16.729], [-4.834, 2.606, 16.762], [2.456, 4.021, 16.738], [-1.614, 5.391, 16.712], [-0.278, 4.91, 18.806], [3.8, 3.517, 18.778], [-3.499, 2.094, 18.802], [0.544, 0.703, 18.793], [-1.884, 6.771, 18.774], [2.157, 5.375, 18.802], [-5.107, 3.978, 18.81], [-1.065, 2.561, 18.804], [4.586, 5.841, 18.78], [0.532, 7.258, 18.803], [1.356, 3.058, 18.812], [-2.691, 4.436, 18.8], [-1.374, 3.946, 20.905], [2.673, 2.544, 20.856], [1.868, 6.75, 20.859], [5.914, 5.349, 20.849], [-2.973, 5.809, 20.84], [1.052, 4.422, 20.875], [-6.222, 3.013, 20.849], [-2.177, 1.598, 20.862], [3.483, 4.889, 20.835], [-0.568, 6.296, 20.873], [0.24, 2.101, 20.865], [-3.8, 3.476, 20.853]]}, "structure_relaxed_in_r2scan": {"lattice_angstrom": [[6.478, 5.61, 0.0], [-8.097, 2.805, 0.0], [1.356, -1.509, 38.239]], "species": ["V", "V", "Ni", "Ni", "Ni", "Ni", "V", "Ni", "Ni", "Ni", "Ni", "V", "V", "V", "Ni", "Ni", "Ni", "Ni", "Ni", "Ni", "Ni", "Ni", "V", "V", "O", "Zn", "Zn", "Zn", "Zn", "V", "Zn", "O", "V", "Zn", "O", "O", "O", "O", "O", "Zn", "Zn", "Zn", "Zn", "Zn", "O", "Zn", "O", "O", "Zn", "O", "O", "O", "O", "Zn", "Zn", "Zn", "Zn", "Zn", "Zn", "Zn", "O", "O", "O", "O", "O", "O", "O", "Zn", "Zn", "Zn", "Zn", "Zn", "Zn", "Zn", "O", "O", "O", "O", "O", "O", "O", "Zn", "Zn", "Zn", "Zn", "Zn", "Zn", "Zn", "O", "O", "O", "O", "O", "O", "O", "Zn", "Zn", "Zn", "Zn", "Zn", "Zn", "Zn", "O", "O", "O", "O", "O", "O", "O", "Zn", "Zn", "Zn", "Zn", "Zn", "Zn", "Zn", "O", "O", "O", "O", "O", "O", "O", "Zn", "Zn", "Zn", "Zn", "Zn", "Zn", "Zn", "O", "O", "O", "O", "O", "O", "O", "Zn", "Zn", "Zn", "Zn", "V", "Zn", "O", "O", "O", "O", "O", "O", "O", "V", "Ni", "V", "V", "V", "Ni", "Ni", "Ni", "Zn", "Ni", "Ni", "Ni", "V", "Ni", "Ni", "V", "Ni", "Ni", "Ni", "Ni", "Ni", "V", "V", "Ni", "V", "V", "V", "V", "Ni", "Ni", "Ni", "Ni", "Ni", "Ni", "Ni", "Ni", "V", "V", "V", "V", "Ni", "Ni", "Ni", "Ni", "Ni", "Ni", "Ni", "Ni", "V", "V", "V", "V", "Ni", "Ni", "Ni", "Ni", "Ni", "Ni", "Ni", "Ni"], "cartesian_positions_angstrom": [[3.59, 5.964, -15.407], [0.318, 3.184, -15.382], [2.78, 3.614, -15.373], [1.131, 5.511, -15.356], [-2.13, 2.709, -15.358], [-0.483, 0.836, -15.32], [-3.75, 4.551, -15.3], [-6.182, 4.074, -15.365], [-4.558, 2.208, -15.334], [-1.294, 5.058, -15.271], [-2.909, 6.906, -15.271], [-0.527, 7.352, -15.254], [2.387, 4.944, -13.39], [-0.813, 2.238, -13.338], [1.664, 2.643, -13.412], [0.028, 4.529, -13.278], [-2.382, 4.057, -13.303], [4.902, 5.487, -13.28], [-4.032, 5.978, -13.229], [-7.293, 3.136, -13.244], [0.774, 6.842, -13.265], [-3.243, 1.726, -13.346], [-4.883, 3.567, -13.197], [-1.638, 6.358, -12.745], [-4.463, 3.525, -11.301], [3.667, 4.907, -11.241], [1.082, 5.435, -11.202], [-0.557, 0.814, -11.197], [-1.245, 3.757, -11.099], [-3.55, 5.107, -11.088], [-6.284, 2.378, -11.12], [-1.911, 5.996, -10.947], [-3.298, 2.02, -11.089], [1.483, 2.684, -11.049], [1.598, 6.98, -10.065], [-2.163, 0.819, -10.038], [3.439, 3.272, -10.039], [0.362, 4.004, -10.031], [-7.058, 3.799, -10.02], [0.045, 3.764, -8.138], [1.652, 6.603, -8.15], [-6.509, 3.742, -8.159], [-1.673, 0.927, -8.136], [3.238, 3.691, -8.09], [-1.593, 2.812, -7.561], [-1.614, 6.532, -7.832], [3.194, 5.559, -7.502], [-4.823, 2.894, -7.564], [-3.172, 3.729, -8.356], [-3.215, 5.553, -7.522], [0.038, 5.657, -7.498], [6.418, 5.602, -7.495], [1.624, 2.789, -7.475], [-4.844, 2.828, -5.583], [-3.252, 5.577, -5.514], [-1.622, 2.815, -5.572], [0.032, 5.612, -5.495], [-0.011, 0.023, -5.494], [1.617, 2.797, -5.512], [3.232, 5.605, -5.524], [-6.471, 3.728, -4.91], [3.245, 3.734, -4.907], [-3.23, 3.726, -4.905], [-1.623, 6.541, -4.93], [-1.633, 0.951, -4.914], [-0.004, 3.741, -4.912], [1.631, 6.574, -4.913], [-6.478, 3.74, -2.929], [3.239, 3.74, -2.929], [-3.239, 3.74, -2.929], [-1.619, 6.545, -2.929], [-1.619, 0.935, -2.929], [0.0, 3.74, -2.929], [1.619, 6.545, -2.929], [-4.858, 2.805, -2.296], [-3.239, 5.61, -2.296], [-1.619, 2.805, -2.296], [0.0, 5.61, -2.296], [0.0, 0.0, -2.296], [1.619, 2.805, -2.296], [3.239, 5.61, -2.296], [-4.858, 2.805, -0.316], [-3.239, 5.61, -0.316], [-1.619, 2.805, -0.316], [0.0, 5.61, -0.316], [0.0, 0.0, -0.316], [1.619, 2.805, -0.316], [3.239, 5.61, -0.316], [-6.478, 3.74, 0.316], [3.239, 3.74, 0.316], [-3.239, 3.74, 0.316], [-1.619, 6.545, 0.316], [-1.619, 0.935, 0.316], [0.0, 3.74, 0.316], [1.619, 6.545, 0.316], [-6.478, 3.74, 2.296], [3.239, 3.74, 2.296], [-3.239, 3.74, 2.296], [-1.619, 6.545, 2.296], [-1.619, 0.935, 2.296], [0.0, 3.74, 2.296], [1.619, 6.545, 2.296], [-4.858, 2.805, 2.929], [-3.239, 5.61, 2.929], [-1.619, 2.805, 2.929], [0.0, 5.61, 2.929], [0.0, 0.0, 2.929], [1.619, 2.805, 2.929], [3.239, 5.61, 2.929], [-4.886, 2.826, 4.896], [-3.244, 5.611, 4.908], [-1.609, 2.792, 4.904], [-0.026, 5.6, 4.945], [-0.005, 0.012, 4.904], [1.592, 2.806, 4.902], [3.249, 5.603, 4.905], [-6.496, 3.751, 5.586], [3.218, 3.727, 5.526], [-3.24, 3.726, 5.504], [-1.654, 6.575, 5.518], [-1.619, 0.932, 5.579], [-0.01, 3.716, 5.554], [1.63, 6.561, 5.438], [1.57, 6.552, 7.405], [-3.211, 3.676, 7.453], [3.185, 3.686, 7.486], [-1.626, 0.946, 7.55], [-6.534, 3.78, 7.56], [-1.616, 6.566, 7.524], [0.004, 3.802, 7.579], [-0.008, 5.662, 7.894], [3.188, 5.59, 8.05], [-3.26, 5.56, 8.04], [-4.878, 2.81, 8.099], [-1.611, 2.806, 8.216], [1.601, 2.814, 8.288], [-0.018, 0.024, 8.305], [3.036, 5.557, 9.95], [-3.173, 5.342, 9.944], [-5.006, 2.745, 10.004], [-1.499, 2.88, 10.187], [6.258, 5.477, 10.304], [1.547, 2.924, 10.283], [-1.711, 0.82, 10.423], [-0.004, 4.264, 10.414], [-1.735, 6.57, 10.433], [-6.726, 3.645, 10.528], [3.425, 3.695, 10.581], [-3.322, 3.553, 10.746], [2.061, 6.79, 11.091], [-0.168, 4.758, 12.092], [-1.793, 6.806, 12.451], [0.739, 0.944, 12.395], [3.812, 3.636, 12.404], [-3.337, 2.252, 12.429], [4.71, 5.949, 12.539], [-2.556, 4.487, 12.678], [2.151, 5.51, 12.689], [0.525, 7.295, 12.72], [-0.936, 2.626, 12.757], [1.452, 3.148, 12.808], [-4.992, 4.11, 12.808], [6.004, 5.406, 14.56], [3.546, 4.911, 14.576], [-2.95, 5.866, 14.613], [-1.276, 4.042, 14.671], [-2.115, 1.624, 14.654], [-0.539, 6.325, 14.672], [1.089, 4.515, 14.693], [-3.712, 3.49, 14.712], [-6.173, 3.062, 14.713], [1.987, 6.816, 14.764], [2.764, 2.608, 14.748], [0.319, 2.117, 14.76], [0.783, 5.832, 16.77], [4.875, 4.434, 16.684], [-2.414, 3.011, 16.758], [1.623, 1.618, 16.798], [-0.802, 7.695, 16.696], [3.26, 6.283, 16.717], [-4.023, 4.892, 16.732], [0.013, 3.497, 16.748], [-0.811, 1.158, 16.715], [-4.858, 2.566, 16.744], [2.429, 3.98, 16.719], [-1.635, 5.364, 16.726], [-0.256, 4.913, 18.819], [3.815, 3.515, 18.775], [-3.478, 2.102, 18.791], [0.554, 0.706, 18.795], [-1.852, 6.772, 18.768], [2.188, 5.37, 18.793], [-5.084, 3.973, 18.797], [-1.041, 2.558, 18.799], [4.603, 5.85, 18.773], [0.548, 7.269, 18.794], [1.37, 3.064, 18.802], [-2.679, 4.444, 18.799], [-1.306, 3.987, 20.892], [2.748, 2.59, 20.822], [1.932, 6.79, 20.824], [5.985, 5.393, 20.829], [-2.897, 5.839, 20.84], [1.127, 4.46, 20.879], [-6.157, 3.049, 20.837], [-2.112, 1.635, 20.854], [3.547, 4.93, 20.825], [-0.502, 6.338, 20.882], [0.304, 2.15, 20.861], [-3.746, 3.514, 20.853]]}}, {"contact_face": "(011)", "contact_strains_percent": [1.9, -2.1], "area_angstrom2": 72.7, "formula": "Ni56O72V37Zn63", "electron_barrier_eV": 0.42, "hole_barrier_eV": 2.08, "interface_energy_J_per_m2": -0.35, "rough_electron_barrier_at_the_opposite_face_eV": -0.54, "k_mesh": [6, 2, 1], "largest_force_eV_per_angstrom": 0.131, "relaxation_settled": true, "thickest_mixed_layer_angstrom": 0.0, "contact_atoms": 93, "contact_atoms_over_3.6_angstrom_from_the_semiconductors": 55, "structure_from_the_learned_potential": {"lattice_angstrom": [[4.858, 2.805, 0.0], [-6.478, 11.219, 0.0], [-4.441, 4.803, 36.506]], "species": ["V", "V", "V", "V", "V", "V", "V", "Ni", "Ni", "Ni", "Ni", "Ni", "Ni", "Ni", "Ni", "Ni", "Ni", "Ni", "Ni", "Ni", "Ni", "V", "V", "V", "V", "V", "V", "O", "V", "O", "V", "O", "O", "O", "V", "O", "O", "O", "Zn", "Zn", "O", "O", "Zn", "O", "Zn", "Zn", "O", "O", "O", "O", "O", "Zn", "Zn", "Zn", "Zn", "Zn", "Zn", "Zn", "Zn", "Zn", "Zn", "Zn", "O", "O", "O", "O", "O", "O", "O", "O", "Zn", "Zn", "Zn", "Zn", "Zn", "Zn", "Zn", "Zn", "O", "O", "O", "O", "O", "O", "O", "O", "Zn", "Zn", "Zn", "Zn", "Zn", "Zn", "Zn", "Zn", "O", "O", "O", "O", "O", "O", "O", "O", "Zn", "Zn", "Zn", "Zn", "Zn", "Zn", "Zn", "Zn", "O", "O", "O", "O", "O", "O", "O", "O", "Zn", "Zn", "Zn", "Zn", "Zn", "Zn", "Zn", "Zn", "O", "O", "O", "O", "O", "O", "O", "O", "Zn", "Zn", "Zn", "Zn", "Zn", "Zn", "Zn", "Zn", "O", "O", "O", "O", "O", "O", "O", "O", "Zn", "Zn", "Zn", "Zn", "Zn", "Zn", "O", "Zn", "O", "O", "O", "O", "O", "O", "O", "V", "V", "V", "V", "V", "V", "V", "Ni", "Ni", "Ni", "Ni", "Ni", "Ni", "Ni", "Ni", "Ni", "Ni", "Ni", "Ni", "Ni", "Ni", "V", "V", "V", "V", "V", "V", "V", "Ni", "Ni", "Ni", "Ni", "Ni", "Ni", "Ni", "Ni", "Ni", "Ni", "Ni", "Ni", "Ni", "Ni", "V", "V", "V", "V", "V", "V", "V", "Ni", "Ni", "Ni", "Ni", "Ni", "Ni", "Ni", "Ni", "Ni", "Ni", "Ni", "Ni", "Ni", "Ni"], "cartesian_positions_angstrom": [[-3.348, 8.048, -14.644], [-1.021, 7.215, -14.722], [-0.814, 11.664, -14.594], [1.324, 6.404, -14.722], [1.094, 1.986, -14.702], [-1.202, 2.779, -14.685], [-3.087, 12.422, -14.623], [1.802, 4.172, -13.672], [-0.223, 9.443, -13.477], [4.163, 3.346, -13.599], [-0.455, 4.983, -13.623], [-2.537, 10.269, -13.456], [-2.803, 5.82, -13.496], [-4.886, 10.982, -13.472], [-4.332, 8.819, -12.535], [-2.242, 3.617, -12.592], [-1.988, 8.036, -12.586], [2.305, 1.896, -12.529], [0.054, 2.805, -12.491], [0.249, 7.133, -12.644], [-1.807, 12.5, -12.241], [2.976, 3.894, -11.65], [-1.453, 5.819, -11.518], [-1.174, 10.141, -11.314], [0.597, 0.744, -11.381], [0.903, 5.02, -11.39], [-3.532, 10.883, -11.292], [-1.937, 11.702, -10.464], [-3.317, 7.845, -10.73], [-0.359, 4.532, -10.048], [1.196, 7.911, -10.778], [0.128, 9.415, -10.105], [-4.878, 11.294, -9.992], [-0.89, 1.316, -10.013], [-1.465, 3.088, -10.368], [-2.271, 6.399, -9.925], [-2.76, 9.385, -10.01], [1.64, 6.321, -9.864], [-4.854, 12.091, -8.176], [3.312, 3.705, -8.11], [1.56, 8.427, -7.41], [-1.564, 2.806, -7.544], [-1.669, 6.533, -8.02], [1.639, 2.792, -7.657], [-3.223, 9.407, -8.045], [-0.037, 9.361, -8.055], [-4.88, 8.462, -7.62], [0.019, -0.084, -7.554], [-1.622, 8.406, -7.476], [-3.18, 11.278, -7.548], [-0.052, 5.649, -7.396], [1.594, 6.55, -7.836], [-1.618, 12.152, -8.423], [0.047, 3.838, -8.051], [-0.025, 11.255, -5.579], [-3.226, 11.245, -5.55], [1.594, 8.441, -5.423], [-1.636, 8.44, -5.478], [3.272, 5.586, -5.494], [-0.014, 5.609, -5.406], [0.016, -0.034, -5.556], [1.64, 2.78, -5.571], [-1.62, 12.152, -4.914], [1.614, 0.935, -4.951], [-0.023, 9.397, -4.922], [-3.267, 9.37, -4.944], [1.647, 6.539, -4.93], [-1.629, 6.567, -4.9], [3.244, 3.716, -4.956], [0.032, 3.718, -4.938], [-1.619, 12.154, -2.929], [1.619, 0.935, -2.929], [0.0, 9.35, -2.929], [-3.239, 9.35, -2.929], [1.619, 6.545, -2.929], [-1.619, 6.545, -2.929], [3.239, 3.74, -2.929], [0.0, 3.74, -2.929], [0.0, 11.219, -2.296], [-3.239, 11.219, -2.296], [1.619, 8.415, -2.296], [-1.619, 8.415, -2.296], [3.239, 5.61, -2.296], [0.0, 5.61, -2.296], [0.0, 0.0, -2.296], [1.619, 2.805, -2.296], [0.0, 11.219, -0.316], [-3.239, 11.219, -0.316], [1.619, 8.415, -0.316], [-1.619, 8.415, -0.316], [3.239, 5.61, -0.316], [0.0, 5.61, -0.316], [0.0, 0.0, -0.316], [1.619, 2.805, -0.316], [-1.619, 12.154, 0.316], [1.619, 0.935, 0.316], [0.0, 9.35, 0.316], [-3.239, 9.35, 0.316], [1.619, 6.545, 0.316], [-1.619, 6.545, 0.316], [3.239, 3.74, 0.316], [0.0, 3.74, 0.316], [-1.619, 12.154, 2.296], [1.619, 0.935, 2.296], [0.0, 9.35, 2.296], [-3.239, 9.35, 2.296], [1.619, 6.545, 2.296], [-1.619, 6.545, 2.296], [3.239, 3.74, 2.296], [0.0, 3.74, 2.296], [0.0, 11.219, 2.929], [-3.239, 11.219, 2.929], [1.619, 8.415, 2.929], [-1.619, 8.415, 2.929], [3.239, 5.61, 2.929], [0.0, 5.61, 2.929], [0.0, 0.0, 2.929], [1.619, 2.805, 2.929], [-0.002, 11.177, 4.901], [-3.247, 11.225, 4.896], [1.633, 8.427, 4.895], [-1.601, 8.376, 4.91], [3.23, 5.62, 4.912], [-0.031, 5.639, 4.934], [0.015, -0.012, 4.88], [1.615, 2.8, 4.879], [-1.612, 12.148, 5.527], [1.61, 0.937, 5.561], [0.005, 9.322, 5.6], [-3.235, 9.341, 5.486], [1.616, 6.571, 5.526], [-1.661, 6.548, 5.642], [3.25, 3.718, 5.499], [0.016, 3.739, 5.485], [-3.209, 9.326, 7.416], [3.264, 3.69, 7.434], [-1.6, 12.142, 7.474], [1.564, 0.974, 7.511], [0.071, 3.835, 7.45], [1.556, 6.588, 7.503], [0.067, 9.262, 7.563], [-1.657, 6.471, 7.682], [0.007, 5.636, 8.029], [-1.592, 2.808, 7.891], [-3.246, 11.227, 8.041], [0.027, 11.172, 8.067], [-1.634, 8.426, 8.2], [1.659, 2.828, 8.202], [-1.635, 13.999, 8.245], [1.58, 8.351, 8.513], [-1.536, 2.819, 9.746], [-3.709, 10.958, 9.892], [-4.715, 8.832, 9.953], [-1.55, 8.615, 10.089], [1.698, 3.093, 10.131], [-1.611, 13.757, 10.205], [-0.117, 3.97, 10.35], [1.395, 8.018, 10.495], [3.343, 3.988, 10.882], [1.116, 1.394, 10.912], [1.754, 6.064, 10.878], [-0.612, 7.014, 10.909], [-0.906, 10.261, 10.94], [-2.763, 12.281, 10.975], [-3.106, 7.819, 11.022], [0.067, 5.304, 11.43], [-1.894, 6.75, 12.258], [-1.823, 11.278, 12.354], [-4.184, 12.035, 12.384], [-0.095, 1.551, 12.398], [0.505, 10.285, 12.379], [2.422, 5.134, 12.399], [1.04, 8.161, 13.224], [-1.521, 4.497, 13.258], [-3.642, 9.796, 13.283], [0.73, 3.68, 13.324], [-5.968, 10.577, 13.35], [-1.32, 8.966, 13.399], [3.04, 2.913, 13.44], [-0.757, 6.727, 14.32], [1.491, 5.949, 14.367], [-3.082, 7.554, 14.381], [-0.536, 11.189, 14.413], [1.266, 1.538, 14.474], [-2.869, 11.958, 14.468], [-1.05, 2.345, 14.471], [-2.576, 5.291, 15.418], [-0.009, 8.889, 15.431], [-0.299, 4.511, 15.473], [-4.668, 10.518, 15.486], [-2.358, 9.711, 15.473], [2.004, 3.719, 15.516], [4.344, 2.904, 15.535], [2.772, 5.892, 16.554], [-1.597, 11.892, 16.56], [0.234, 2.292, 16.587], [0.482, 6.681, 16.516], [-4.134, 8.27, 16.521], [-3.924, 12.707, 16.582], [-1.812, 7.464, 16.488], [-1.3, 5.278, 17.599], [-5.702, 11.297, 17.621], [0.999, 4.494, 17.63], [1.258, 8.873, 17.569], [-3.381, 10.479, 17.597], [3.31, 3.697, 17.634], [-1.059, 9.669, 17.57], [1.525, 2.283, 18.708], [-2.836, 8.239, 18.623], [-2.636, 12.685, 18.682], [-0.79, 3.078, 18.713], [-0.527, 7.446, 18.643], [-5.174, 9.056, 18.649], [1.769, 6.664, 18.681], [2.277, 4.449, 19.763], [-2.092, 10.436, 19.696], [-0.267, 0.841, 19.735], [-0.024, 5.242, 19.756], [0.219, 9.628, 19.685], [-4.418, 11.248, 19.706], [-2.326, 6.027, 19.708], [-1.805, 3.85, 20.864], [-1.347, 12.649, 20.807], [0.509, 3.052, 20.877], [0.755, 7.438, 20.803], [-3.891, 9.024, 20.732], [2.824, 2.243, 20.844], [-1.561, 8.227, 20.762]]}, "structure_relaxed_in_r2scan": {"lattice_angstrom": [[4.858, 2.805, 0.0], [-6.478, 11.219, 0.0], [-4.386, 4.658, 36.627]], "species": ["V", "V", "V", "V", "V", "V", "V", "Ni", "Ni", "Ni", "Ni", "Ni", "Ni", "Ni", "Ni", "Ni", "Ni", "Ni", "Ni", "Ni", "Ni", "V", "V", "V", "V", "V", "V", "O", "V", "O", "V", "O", "O", "O", "V", "O", "O", "O", "Zn", "Zn", "O", "O", "Zn", "O", "Zn", "Zn", "O", "O", "O", "O", "O", "Zn", "Zn", "Zn", "Zn", "Zn", "Zn", "Zn", "Zn", "Zn", "Zn", "Zn", "O", "O", "O", "O", "O", "O", "O", "O", "Zn", "Zn", "Zn", "Zn", "Zn", "Zn", "Zn", "Zn", "O", "O", "O", "O", "O", "O", "O", "O", "Zn", "Zn", "Zn", "Zn", "Zn", "Zn", "Zn", "Zn", "O", "O", "O", "O", "O", "O", "O", "O", "Zn", "Zn", "Zn", "Zn", "Zn", "Zn", "Zn", "Zn", "O", "O", "O", "O", "O", "O", "O", "O", "Zn", "Zn", "Zn", "Zn", "Zn", "Zn", "Zn", "Zn", "O", "O", "O", "O", "O", "O", "O", "O", "Zn", "Zn", "Zn", "Zn", "Zn", "Zn", "Zn", "Zn", "O", "O", "O", "O", "O", "O", "O", "O", "Zn", "Zn", "Zn", "Zn", "Zn", "Zn", "O", "Zn", "O", "O", "O", "O", "O", "O", "O", "V", "V", "V", "V", "V", "V", "V", "Ni", "Ni", "Ni", "Ni", "Ni", "Ni", "Ni", "Ni", "Ni", "Ni", "Ni", "Ni", "Ni", "Ni", "V", "V", "V", "V", "V", "V", "V", "Ni", "Ni", "Ni", "Ni", "Ni", "Ni", "Ni", "Ni", "Ni", "Ni", "Ni", "Ni", "Ni", "Ni", "V", "V", "V", "V", "V", "V", "V", "Ni", "Ni", "Ni", "Ni", "Ni", "Ni", "Ni", "Ni", "Ni", "Ni", "Ni", "Ni", "Ni", "Ni"], "cartesian_positions_angstrom": [[-3.427, 8.144, -14.743], [-1.092, 7.3, -14.78], [-0.894, 11.746, -14.655], [1.234, 6.473, -14.789], [1.005, 2.072, -14.747], [-1.304, 2.849, -14.75], [-3.16, 12.511, -14.675], [1.704, 4.234, -13.694], [-0.3, 9.534, -13.568], [4.076, 3.414, -13.64], [-0.553, 5.059, -13.679], [-2.623, 10.349, -13.548], [-2.906, 5.903, -13.625], [-4.964, 11.063, -13.542], [-4.391, 8.893, -12.583], [-2.346, 3.704, -12.664], [-2.064, 8.145, -12.658], [2.225, 1.983, -12.57], [-0.044, 2.86, -12.566], [0.183, 7.22, -12.68], [-1.861, 12.511, -12.317], [2.937, 4.045, -11.698], [-1.65, 5.962, -11.688], [-1.262, 10.199, -11.358], [0.567, 0.77, -11.433], [0.739, 5.068, -11.36], [-3.608, 10.909, -11.349], [-1.992, 11.76, -10.462], [-3.377, 7.91, -10.804], [0.1, 4.07, -9.91], [1.16, 7.927, -10.774], [0.095, 9.462, -10.141], [-4.884, 11.423, -10.004], [-0.986, 1.355, -10.061], [-1.474, 3.276, -10.461], [-2.297, 6.438, -9.964], [-2.814, 9.427, -10.058], [1.612, 6.349, -9.865], [-4.83, 12.092, -8.183], [3.326, 3.707, -8.185], [1.552, 8.408, -7.434], [-1.582, 2.784, -7.494], [-1.673, 6.521, -8.091], [1.705, 2.759, -7.566], [-3.216, 9.408, -8.097], [-0.036, 9.362, -8.116], [-4.877, 8.46, -7.635], [0.026, -0.088, -7.562], [-1.618, 8.395, -7.504], [-3.155, 11.26, -7.538], [-0.077, 5.622, -7.398], [1.58, 6.514, -7.859], [-1.627, 12.161, -8.491], [0.085, 3.757, -7.966], [-0.022, 11.249, -5.619], [-3.211, 11.232, -5.566], [1.592, 8.437, -5.464], [-1.631, 8.431, -5.52], [3.27, 5.575, -5.494], [-0.022, 5.608, -5.427], [0.023, -0.044, -5.588], [1.67, 2.764, -5.55], [-1.61, 12.144, -4.901], [1.624, 0.912, -4.925], [-0.024, 9.389, -4.914], [-3.262, 9.353, -4.933], [1.642, 6.537, -4.911], [-1.635, 6.562, -4.888], [3.269, 3.709, -4.917], [0.042, 3.712, -4.918], [-1.619, 12.154, -2.929], [1.619, 0.935, -2.929], [0.0, 9.35, -2.929], [-3.239, 9.35, -2.929], [1.619, 6.545, -2.929], [-1.619, 6.545, -2.929], [3.239, 3.74, -2.929], [0.0, 3.74, -2.929], [0.0, 11.219, -2.296], [-3.239, 11.219, -2.296], [1.619, 8.415, -2.296], [-1.619, 8.415, -2.296], [3.239, 5.61, -2.296], [0.0, 5.61, -2.296], [0.0, 0.0, -2.296], [1.619, 2.805, -2.296], [0.0, 11.219, -0.316], [-3.239, 11.219, -0.316], [1.619, 8.415, -0.316], [-1.619, 8.415, -0.316], [3.239, 5.61, -0.316], [0.0, 5.61, -0.316], [0.0, 0.0, -0.316], [1.619, 2.805, -0.316], [-1.619, 12.154, 0.316], [1.619, 0.935, 0.316], [0.0, 9.35, 0.316], [-3.239, 9.35, 0.316], [1.619, 6.545, 0.316], [-1.619, 6.545, 0.316], [3.239, 3.74, 0.316], [0.0, 3.74, 0.316], [-1.619, 12.154, 2.296], [1.619, 0.935, 2.296], [0.0, 9.35, 2.296], [-3.239, 9.35, 2.296], [1.619, 6.545, 2.296], [-1.619, 6.545, 2.296], [3.239, 3.74, 2.296], [0.0, 3.74, 2.296], [0.0, 11.219, 2.929], [-3.239, 11.219, 2.929], [1.619, 8.415, 2.929], [-1.619, 8.415, 2.929], [3.239, 5.61, 2.929], [0.0, 5.61, 2.929], [0.0, 0.0, 2.929], [1.619, 2.805, 2.929], [0.007, 11.181, 4.913], [-3.242, 11.239, 4.909], [1.637, 8.429, 4.899], [-1.599, 8.384, 4.918], [3.236, 5.625, 4.922], [-0.03, 5.648, 4.974], [0.019, 0.001, 4.888], [1.621, 2.814, 4.886], [-1.602, 12.159, 5.507], [1.611, 0.951, 5.552], [0.008, 9.323, 5.581], [-3.23, 9.354, 5.468], [1.63, 6.577, 5.515], [-1.67, 6.562, 5.624], [3.253, 3.723, 5.499], [0.02, 3.738, 5.48], [-3.208, 9.347, 7.412], [3.263, 3.694, 7.45], [-1.575, 12.16, 7.473], [1.566, 0.999, 7.516], [0.073, 3.828, 7.47], [1.58, 6.608, 7.519], [0.081, 9.256, 7.563], [-1.671, 6.49, 7.704], [0.003, 5.655, 7.911], [-1.585, 2.802, 7.906], [-3.234, 11.256, 7.994], [0.038, 11.167, 8.023], [-1.63, 8.446, 8.177], [1.663, 2.842, 8.22], [-1.626, 14.011, 8.221], [1.589, 8.356, 8.514], [-1.529, 2.845, 9.776], [-3.71, 10.968, 9.843], [-4.674, 8.821, 9.928], [-1.53, 8.637, 10.081], [1.676, 3.123, 10.176], [-1.556, 13.717, 10.194], [-0.12, 4.036, 10.312], [1.369, 8.007, 10.571], [3.359, 4.012, 10.934], [1.122, 1.358, 10.867], [1.731, 6.042, 10.842], [-0.608, 7.032, 10.878], [-0.891, 10.288, 10.932], [-2.747, 12.255, 10.928], [-3.109, 7.801, 10.937], [0.031, 5.316, 11.48], [-1.924, 6.796, 12.234], [-1.819, 11.314, 12.346], [-4.174, 12.018, 12.352], [-0.049, 1.548, 12.386], [0.533, 10.31, 12.366], [2.399, 5.157, 12.395], [1.044, 8.185, 13.218], [-1.547, 4.487, 13.272], [-3.647, 9.781, 13.309], [0.702, 3.656, 13.314], [-5.963, 10.56, 13.34], [-1.324, 8.969, 13.38], [3.031, 2.913, 13.405], [-0.764, 6.721, 14.311], [1.47, 5.935, 14.372], [-3.087, 7.555, 14.39], [-0.55, 11.182, 14.424], [1.255, 1.522, 14.46], [-2.876, 11.962, 14.446], [-1.06, 2.34, 14.462], [-2.586, 5.296, 15.439], [-0.016, 8.881, 15.42], [-0.305, 4.491, 15.497], [-4.679, 10.516, 15.508], [-2.358, 9.714, 15.477], [2.006, 3.711, 15.509], [4.337, 2.907, 15.519], [2.751, 5.874, 16.558], [-1.611, 11.872, 16.566], [0.221, 2.268, 16.591], [0.468, 6.664, 16.531], [-4.14, 8.26, 16.531], [-3.933, 12.692, 16.583], [-1.82, 7.454, 16.503], [-1.315, 5.263, 17.626], [-5.717, 11.275, 17.64], [0.985, 4.472, 17.647], [1.246, 8.856, 17.592], [-3.392, 10.461, 17.618], [3.292, 3.674, 17.65], [-1.07, 9.652, 17.589], [1.505, 2.241, 18.727], [-2.854, 8.209, 18.657], [-2.655, 12.644, 18.703], [-0.809, 3.044, 18.73], [-0.556, 7.42, 18.686], [-5.182, 9.023, 18.677], [1.743, 6.635, 18.708], [2.253, 4.407, 19.791], [-2.11, 10.382, 19.728], [-0.291, 0.794, 19.761], [-0.053, 5.197, 19.79], [0.193, 9.574, 19.727], [-4.439, 11.194, 19.747], [-2.355, 5.982, 19.754], [-1.833, 3.806, 20.897], [-1.372, 12.592, 20.839], [0.484, 3.006, 20.906], [0.731, 7.392, 20.85], [-3.913, 8.969, 20.788], [2.786, 2.19, 20.855], [-1.589, 8.174, 20.83]]}}], "notes_on_the_results": {"notes": ["in cell 2 one or more of the contact's atoms have at least four O neighbours, as in their oxide, which the mixed layer's thickness can miss; the barrier is that of this reacted interface", "in cells 1 and 3 the two interfaces together hold much more O than the semiconductor's formula gives, as the search could add and remove atoms; a real contact with less O to draw on could have another barrier", "at electron barriers under 0.37 eV the Fermi level is inside r²SCAN's own conduction band, whose electrons may hold the barrier up", "in 1 of its 3 cells the two crystals have mixed, so the interface isn't abrupt: the barrier there is that of the mixed layer found, and not of the contact's own crystal and face, and the interface energy includes the heat of that reaction, as far as this thin cell and short search let it go", "the search could add or remove atoms at the chemical potentials given, as if from a reservoir, and the interface energy includes what that gained; had the two crystals been their only source, with pure elements left over, the same cells would give 1.63 J/m², or less if those elements reacted in turn"]}, "run_times": ["structure search with the learned potential PET-MAD, 5 runs (112 to 228 atoms): 857 to 1,170 s each on 16 vCPUs (AMD EPYC).", "r²SCAN relaxation in our DFT code, 3 runs (210 to 228 atoms): 715 to 1,303 s each on 16 vCPUs (AMD EPYC, Intel Xeon).", "r²SCAN single point in our DFT code (217 atoms): 1,070 s on 60 vCPUs (AMD EPYC).", "r²SCAN single point in our DFT code, 2 runs (210 to 228 atoms): 321 to 535 s each on 60 vCPUs (AMD EPYC)."]}